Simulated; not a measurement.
{"formula": "Sc4RhPd2", "space_group": "Cmmm", "property": "electric field gradients and quadrupole couplings", "method": {"name": "r²SCAN", "program": "our DFT code", "known_error": "In our tests on 74 crystals, 83 quadrupole couplings of various elements lay typically 10% from the measured ones, and within 25% four times in five, though small ones can be far off."}, "notes": ["The gradients are for atoms at rest. Vzz is the tensor's principal value of largest size. A coupling is the size of eQVzz/h, for the isotope's tabulated quadrupole moment Q (Stone, IAEA, INDC(NDS)-0833, 2021). A site's number counts its element's sites in the structure's order.", "The gradient at Pd is what is left of large parts that cancel. In our repeats of gradients over 0.3 × 10²¹ V/m² that passed our other checks, our DFT code's and VASP's sizes differed by over a quarter at 3 of 36 sites of Pd and 12 of 55 of Pt."], "caution": "Some of these results are doubtful; see the notes after them.", "structure": {"cell": {"a": 6.517, "b": 9.197, "c": 4.536}, "sites": [["Sc", "4e", 0.25, 0.25, 0], ["Sc", "4h", 0.253, 0, 0.5], ["Rh", "2a", 0, 0, 0], ["Pd", "4j", 0, 0.2435, 0.5]], "relaxed_in": "r²SCAN", "starting_structure": "a calculated one from the Alexandria database"}, "values": {"sites": {"Sc1": {"Vzz_1e21_V_per_m2": 4.81, "asymmetry": 0.24, "Vzz_axis": "at 71° to its shortest bond (to Pd)", "isotope": "45Sc", "quadrupole_coupling_size_MHz": 25.6, "highest_NQR_line_MHz": 5.45}, "Sc2": {"Vzz_1e21_V_per_m2": 2.19, "asymmetry": 0.72, "Vzz_axis": "along c", "isotope": "45Sc", "quadrupole_coupling_size_MHz": 11.7, "highest_NQR_line_MHz": 2.36}, "Rh": {"Vzz_1e21_V_per_m2": 0.37, "asymmetry": 0.7}, "Pd": {"Vzz_1e21_V_per_m2": 4.48, "asymmetry": 0.76, "isotope": "105Pd", "quadrupole_coupling_size_MHz": 71.4, "highest_NQR_line_MHz": 19.7}}}, "ground_state": {"method": "r²SCAN", "program": "our DFT code", "energy_above_hull_meV_per_atom": 62, "magnetic_order": "none"}, "notes_on_the_results": {"notes": ["At Rh and Pd, a coarser mesh of k-points may change the gradient by up to a quarter, or by 0.04 × 10²¹ V/m² where it is small."]}, "run_times": {"this_property": ["Our DFT code, r²SCAN single point with electric field gradients, 2 runs (7 atoms): 23 s (1,400 k-points) and 34 s (2,808 k-points) on 16 vCPUs (Intel Xeon)."]}}